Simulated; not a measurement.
{"formula": "Mg2IrZn3", "space_group": "R-3m", "property": "Mössbauer parameters", "of": {"nucleus": "193Ir"}, "method": {"name": "r²SCAN", "program": "dft", "known_error": "These runs use's own PAW data, which differ from the ground state's."}, "notes": ["Spin–orbit coupling is left out, which can move the gradients at and beside Ir. In our tests it moved some heavy elements' by next to nothing, and Bi's in Bi₂Se₃ by over half."], "values": {"sites": {"Ir": {"isomer_shift_mm_per_s": -0.33, "quadrupole_splitting_mm_per_s": -1.13, "Vzz_1e21_V_per_m2": -7.31, "asymmetry": 0, "Vzz_axis": "along c"}}}, "structure": {"cell": {"a": 5.054, "c": 12.712}, "sites": [["Mg", "6c", 0, 0, 0.3669], ["Ir", "3a", 0, 0, 0], ["Zn", "9d", 0.5, 0, 0.5]], "relaxed_in": "r²SCAN", "starting_structure": "a calculated one from the Alexandria database"}, "ground_state": {"method": "r²SCAN", "program": "dft", "energy_above_hull_meV_per_atom": 0, "magnetic_order": "none"}, "notes_on_the_results": {"notes": ["The parameters are for atoms at rest. Velocities are for the γ ray of 73 keV. The splitting has the sign of eQVzz, for the ground level's tabulated quadrupole moment Q of +751 mb (Stone, IAEA, INDC(NDS)-0833, 2021).", "By Löwdin's projections in the DFT code, Ir's d orbitals hold 8.64 electrons, and dxy + dx²−y² − (dxz + dyz)/2 − dz² is +0.12, with z along the axis of Vzz. These counts move charge from anions to cations, so they compare only between sites with like neighbours, and to about 0.03 electron. A positive imbalance makes Vzz more positive, but uneven p orbitals, which aren't counted, often outweigh it.", "The isomer shift is against Ir metal, from the density at the nucleus by a straight line that is fitted to the measured shifts of 7 sites. So few sites make the known error itself unsure, and five of them are complex ions, which we calculated in salts of our own choice."]}, "run_times": {"this_property": ["r²SCAN single point with electric field gradients (6 atoms, 16×16×16 k-mesh): 44 s on 4 vCPUs (Intel Xeon).", "r²SCAN single point with electric field gradients on a coarser k-mesh as a check (6 atoms, 2,000 k-points): 21 s on 4 vCPUs (Intel Xeon).", "r²SCAN single point (6 atoms, 1,024 k-points): 14 s on 4 vCPUs (AMD EPYC).", "Together these used 5.3 vCPU-minutes."]}}